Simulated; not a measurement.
{"formula": "Ni4PtGa", "space_group": "Imma", "property": "relaxed structure and formation energy", "method": {"name": "r²SCAN", "program": "dft", "known_error": "On magnetic metals in our tests, it missed measured formation enthalpies by 0.08 eV per atom and volumes by 2% on average. Its competing phases and elements may have used any of our builds. Put on one zero, their energies agreed within 0.13 meV per atom in nine of ten, but about one magnetic run in fifty ended in another state."}, "notes": ["A learned potential took the relaxation's first steps, and DFT finished it. No distortion of lower symmetry was looked for, except any that an order of spins or orbitals brings, so the crystal may be unstable against one.", "The values with spin–orbit coupling rest on a further run, with no atom moved and the spins started along c. All the others leave it out.", "The hull is built from a list of measured and predicted phases of these elements, in the same method. Most of those were relaxed by a learned potential and then loosely by DFT, which in a few left the potential's cell as it was.", "In our tests the cohesive energies of 22 transition metals missed by 0.4 eV per atom on average, and a compound carries its elements' errors in proportion.", "The states at the Fermi level are averaged over about 0.1 eV.", "A label such as Ni1 counts that element's sites, in the structure's order.", "The formation energy is relative to ferromagnetic fcc Ni, fcc Pt and α-Ga.", "Our list of phases has no other structure of this formula, so none was compared.", "r²SCAN can give a metal moments that are too large, or that the real one lacks, and can choose the wrong order."], "structure": {"cell": {"a": 4.184, "b": 15.613, "c": 4.388}, "sites": [["Ni", "8h", 0, 0.0837, 0.446], ["Ni", "8h", 0, 0.1618, 0.9318], ["Pt", "4e", 0, 0.25, 0.4451], ["Ga", "4a", 0, 0, 0]], "relaxed_in": "r²SCAN", "before_relaxation": {"source": "a calculated one from the Alexandria database", "space_group": "Imma", "cell": {"a": 4.251, "b": 15.71, "c": 4.428}, "sites": [["Ni", "8h", 0, 0.0836, 0.4474], ["Ni", "8h", 0, 0.1624, 0.9328], ["Pt", "4e", 0, 0.25, 0.4433], ["Ga", "4a", 0, 0, 0]]}}, "values": {"formation_energy_eV_per_atom": -0.145, "energy_above_hull_meV_per_atom": 115, "cohesive_energy_eV_per_atom": 4.67, "band_gap_eV": 0.0, "states_at_fermi_level_per_eV_per_atom": 0.87, "unenhanced_sommerfeld_coefficient_mJ_per_K2_per_mol_of_atoms": 2.06, "density_g_per_cm3": 11.58, "volume_Å3_per_atom": 11.94, "magnetic_order": "ferromagnetic", "kind_of_order_is_decided_in_this_method": true, "net_moment_μB_per_formula_unit": 2.34, "formation_energy_with_spin_orbit_eV_per_atom": -0.144, "band_gap_with_spin_orbit_eV": 0.0, "states_at_fermi_level_with_spin_orbit_per_eV_per_atom": 0.9, "dimensions_of_bonding": 3, "is_polar": false, "nearest_neighbours_Å": {"Ni–Ga": 2.35, "Ni–Ni": 2.46, "Ni–Pt": 2.54}, "neighbours": {"Ni1": "4 Ga (1 at 2.35, 2 at 2.48 and 1 at 2.76 Å), 7 Ni at 2.46 to 2.71 Å and 1 Pt at 2.60 Å [distorted anticuboctahedron]", "Ni2": "7 Ni at 2.46 to 2.76 Å, 4 Pt (1 at 2.54, 2 at 2.56 and 1 at 2.64 Å) and 1 Ga at 2.54 Å [anticuboctahedron]", "Pt": "10 Ni at 2.54 to 2.64 Å and 2 Pt at 2.70 Å [anticuboctahedron]", "Ga": "10 Ni at 2.35 to 2.76 Å"}, "shortest_distances_of_other_pairs_Å": {"Ga–Ga": 3.03}, "lowest_mixture_of_other_formulas": [{"formula": "Ni2PtGa", "space_group": "P4/mmm", "share_of_atoms": 0.667, "formation_energy_eV_per_atom": -0.391, "structure_is_from": "the Materials Project"}, {"formula": "Ni", "share_of_atoms": 0.333}], "energy_above_that_mixture_meV_per_atom": 115}, "run_times": {"relaxation_and_ground_state": ["The learned potential PET-OMat, first guess at the structure, which DFT may not use (12 atoms): 9 s on 4 vCPUs (AMD EPYC).", "r²SCAN single point, 2 runs (12 atoms): 23 s (336 k-points, light settings) and 29 s (64 k-points, spin-polarised) on 4 vCPUs (Intel Xeon).", "r²SCAN single point, 30 runs (spin-polarised): from 14 s (12 atoms, 336 k-points, light settings) to 84 s (24 atoms, 360 k-points) on 16 vCPUs (Intel Xeon), summing to 17 min.", "r²SCAN relaxation, 3 runs (spin-polarised): from 24 s (12 atoms, 243 k-points, 6 steps) to 2.1 min (24 atoms, 360 k-points, 5 steps) on 16 vCPUs (Intel Xeon), summing to 3.2 min.", "r²SCAN single point with band energies (12 atoms, 720 k-points, bands at 296 k-points, spin-polarised): 69 s on 16 vCPUs (Intel Xeon).", "r²SCAN single point with density of states (12 atoms, 147 k-points, 1,176-point k-mesh for the density of states, spin-polarised): 24 s on 16 vCPUs (Intel Xeon).", "r²SCAN+SOC single point with density of states (12 atoms, 147 k-points, 1,176-point k-mesh for the density of states): 2.4 min on 16 vCPUs (Intel Xeon).", "Together these used 6.5 vCPU-hours."]}}